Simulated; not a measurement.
{"formula": "Ba3Au4In4", "space_group": "I-43m", "property": "Mössbauer parameters", "of": {"nucleus": "197Au"}, "method": {"name": "r²SCAN", "program": "dft", "known_error": "Those of linear gold(I) were 11 to 38% too small, and those of square-planar gold(III) up to 1.9 mm/s off, most of all where the measured one is near zero."}, "notes": ["Spin–orbit coupling is left out, which can move the gradients at and beside Au and In. In our tests it moved some heavy elements' by next to nothing, and Bi's in Bi₂Se₃ by over half.", "The line was fitted to shifts from −1.47 to +2.45 mm/s, so one outside that range may be further off."], "structure": {"cell": {"a": 8.666}, "sites": [["Ba", "6b", 0, 0.5, 0.5], ["Au", "8c", 0.1787, 0.1787, 0.1787], ["In", "8c", 0.3573, 0.3573, 0.3573]], "relaxed_in": "r²SCAN", "starting_structure": "a calculated one from the Alexandria database"}, "values": {"sites": {"Au": {"isomer_shift_mm_per_s": null, "quadrupole_splitting_mm_per_s": -0.95, "Vzz_1e21_V_per_m2": -8.98, "asymmetry": 0, "Vzz_axis": "along ⟨111⟩ (towards a neighbouring In)"}}}, "ground_state": {"method": "r²SCAN", "program": "dft", "energy_above_hull_meV_per_atom": 82, "magnetic_order": "none"}, "notes_on_the_results": {"notes": ["The parameters are for atoms at rest. Velocities are for the γ ray of 77.3 keV. The splitting has the sign of eQVzz, for the ground level's tabulated quadrupole moment Q of +547 mb (Stone, IAEA, INDC(NDS)-0833, 2021).", "At Au the isomer shift comes out as +4.44 mm/s.", "By Löwdin's projections in the DFT code, Au's d orbitals hold 9.65 electrons, and dxy + dx²−y² − (dxz + dyz)/2 − dz² is +0.05, with z along the axis of Vzz. These counts move charge from anions to cations, so they compare only between sites with like neighbours, and to about 0.03 electron. A positive imbalance makes Vzz more positive, but uneven p orbitals, which aren't counted, often outweigh it.", "The isomer shift is against a source in Pt, from the density at the nucleus by a straight line that is fitted to the measured shifts of 12 sites. It misses those by nearly a fifth of their range, so the shift isn't given as a value.", "The remaining notes are on the crystal's structure and ground state.", "Another structure of this formula, one from Alexandria in space group Immm, lies 68 meV per atom below the crystal."]}, "run_times": {"this_property": ["r²SCAN single point with electric field gradients (11 atoms, 9×9×9 k-mesh): 63 s on 4 vCPUs (Intel Xeon).", "r²SCAN single point with electric field gradients on a coarser k-mesh as a check (11 atoms, 7×7×7 k-mesh): 16 s on 4 vCPUs (Intel Xeon).", "r²SCAN single point (11 atoms, 7×7×7 k-mesh): 61 s on 4 vCPUs (Intel Xeon).", "Together these used 9.3 vCPU-minutes."]}}